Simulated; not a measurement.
{"formula": "Pd8PtTe2", "space_group": "C2/m", "property": "plasma frequency and Fermi velocity", "method": {"name": "r²SCAN", "program": "The DFT code and BoltzTraP2 26.3.1", "known_error": "In our tests on 28 metals, its plasma frequencies missed the measured ones by 13% in the median and were mostly too high, most of all in the magnets Fe and FeSn, at 1.7 and 2.6 times the measured."}, "notes": ["BoltzTraP2 interpolated the bands from 7454 irreducible k-points. The sums over the Fermi surface are at 300 K, without spin–orbit coupling. The plasma frequency is Drude's, unscreened. All electrons are taken to have one mean free path λ, which isn't calculated. Correlations that make electrons heavier are left out."], "values": {"plasma_frequency_eV": 3.31, "rms_fermi_velocity_1e5_m_per_s": 3.41, "resistivity_times_mean_free_path_1e-16_ohm_m2": 16.7, "lowest_plasma_frequency_eV": 2.69, "highest_plasma_frequency_eV": 3.59, "resistivity_times_mean_free_path_along_best_axis_1e-16_ohm_m2": 14.7, "resistivity_times_mean_free_path_along_worst_axis_1e-16_ohm_m2": 22.3}, "structure": {"cell": {"a": 15.275, "b": 4.064, "c": 6.264, "beta": 108.9}, "sites": [["Pd", "4i", 0.0847, 0, 0.458], ["Pd", "4i", 0.1759, 0, 0.9362], ["Pd", "4i", 0.3632, 0, 0.7971], ["Pd", "4i", 0.4622, 0, 0.2539], ["Pt", "2a", 0, 0, 0], ["Te", "4i", 0.306, 0, 0.3388]], "relaxed_in": "r²SCAN", "starting_structure": "a calculated one from the Alexandria database"}, "ground_state": {"method": "r²SCAN", "program": "dft", "energy_above_hull_meV_per_atom": 29, "magnetic_order": "none"}, "notes_on_the_results": {"notes": ["The plasma frequency is 3.59 eV at 31° from [101], 3.58 along b and 2.69 at 16° from [10−1], with a root mean square of 3.31. On their own k-mesh, these sums have 0.60 states per eV and atom at the Fermi level.", "The resistivity times λ is 14.7 × 10⁻¹⁶ Ω m² along b, 15.0 at 30° from [101] and 22.3 at 17° from [10−1], with a harmonic mean of 16.7."]}, "run_times": {"this_property": ["r²SCAN single point with band energies, 20 runs (11 atoms, 240 k-points): from 13 s (bands at 320 k-points) to 60 s (bands at 476 k-points) on 16 vCPUs, summing to 8.6 min.", "BoltzTraP2, band interpolation and Boltzmann transport, 4 runs (11 atoms, 7 bands): from 5 s (128 irreducible k-points) to 48 s (2,646 irreducible k-points) on 4 vCPUs, summing to 68 s.", "BoltzTraP2, band interpolation and Boltzmann transport (11 atoms, 7 bands, 7,454 irreducible k-points): 3.5 min on 32 vCPUs (AMD EPYC).", "Together these used 4.2 vCPU-hours."]}}